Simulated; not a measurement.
{"formula": "LaTmS3", "space_group": "P2_1/m", "property": "refractive index and optical absorption", "method": {"name": "r²SCAN by independent particles, moved to HSE06's gap, without excitons, local fields, phonons or spin–orbit coupling", "program": "our DFT code", "known_error": "We have no test with 4f electrons held in the core, and in our tests on 54 other crystals with direct gaps over 1.2 eV, it missed the refractive index measured below the gap by 3% on average."}, "notes": ["The 4f electrons of Tm are held in the core, so every transition from or to them is missing, and the real crystal can absorb light below these onsets. r²SCAN misplaces the f levels of La, so the transitions from or to them are unreliable.", "The onsets share the error of HSE06's gap. In our tests on six semiconductors with 4f electrons in the core, HSE06's gap was narrower than the measured one, mostly an edge of absorption, by 0.35 eV on average and by up to 0.6.", "The remaining notes are on the crystal's structure and ground state.", "A real form can lie above another if it is made at high pressure or temperature. DFT can also misrank two forms, as r²SCAN puts rutile above anatase, and hcp Co above bcc.", "Tm is calculated as trivalent, with its 4f electrons held in the core, so their moment and levels are left out. Its PAW file is pslibrary's, regenerated with an added f projector that was set by agreement with VASP.", "Tm's empty 4f level may really lie below the conduction band, and narrow the gap."], "caution": "Some of these results are doubtful; see the notes after them.", "values": {"refractive_index_at_long_wavelengths": 2.56, "electronic_permittivity": 6.54, "refractive_index_at_589_nm": 2.75, "refractive_index_at_589_nm_by_polarisation": {"nearly perpendicular to the ab plane": 2.74, "along b": 2.75, "at 8° from a": 2.77}, "birefringence_at_long_wavelengths": 0.016, "birefringence_at_589_nm": 0.026, "abbe_number": null, "onset_of_direct_absorption_at_1_per_μm_eV": 2.41, "onset_above_band_gap_eV": 0.93, "onset_of_direct_absorption_at_10_per_μm_eV": 3.46, "direct_absorption_at_589_nm_per_μm": 0.27, "efficiency_of_an_ideal_solar_cell_0.5_μm_thick_by_direct_absorption_percent": 9.9}, "structure": {"cell": {"a": 11.059, "b": 3.995, "c": 21.567, "beta": 101.27}, "sites": [["La", "2e", 0.0912, 0.25, 0.3656], ["La", "2e", 0.2, 0.25, 0.0359], ["La", "2e", 0.3098, 0.25, 0.2339], ["La", "2e", 0.699, 0.25, 0.2654], ["Tm", "2e", 0.028, 0.25, 0.8497], ["Tm", "2e", 0.1828, 0.25, 0.5465], ["Tm", "2e", 0.4472, 0.25, 0.9168], ["Tm", "2e", 0.5219, 0.25, 0.5867], ["S", "2e", 0.0349, 0.25, 0.2296], ["S", "2e", 0.1253, 0.25, 0.6618], ["S", "2e", 0.2535, 0.25, 0.8262], ["S", "2e", 0.3659, 0.25, 0.4648], ["S", "2e", 0.4564, 0.25, 0.1342], ["S", "2e", 0.4922, 0.25, 0.7192], ["S", "2e", 0.6414, 0.25, 0.0138], ["S", "2e", 0.6566, 0.25, 0.4022], ["S", "2e", 0.7463, 0.25, 0.6716], ["S", "2e", 0.7954, 0.25, 0.8648], ["S", "2e", 0.9127, 0.25, 0.534], ["S", "2e", 0.9424, 0.25, 0.058]], "relaxed_in": "r²SCAN", "starting_structure": "a calculated one from the Materials Project"}, "ground_state": {"method": "r²SCAN", "program": "our DFT code", "energy_above_hull_meV_per_atom": 6, "magnetic_order_without_4f_moments": "none"}, "notes_on_the_results": {"notes": ["Every transition is moved up by 0.42 eV, which makes the least direct gap 1.48 eV, as in HSE06. That is also its band gap.", "The transition across r²SCAN's least direct gap, at Γ, is forbidden or nearly so: its Kane energy 2|p|²/m is under 0.01 eV. The first transition at that point whose mean Kane energy is 1 eV or more lies 1.69 eV higher.", "Direct absorption that is under 1 per μm, but can still matter in a thick piece, begins at the least direct gap of 1.48 eV.", "Some polarisation reaches 1 per μm at 2.34 eV, and at 2.59 eV all of them do, a spread of 0.25 eV. The first polarisation lies at 13° from a and the last along b, 90° apart.", "Up to 8 eV, the mean ε₂, smoothed by 0.1 eV, has a peak of 9.7 at 6.3 eV.", "Light of 589 nm lies above the direct gap, so the index there is the real part of a complex one, which we haven't tested and which can change fast with the wavelength. The mean index rises by 0.1603 from 656 to 486 nm, for an Abbe number of 10.9, which doesn't count, since the crystal absorbs at or near those wavelengths.", "Sunlight (AM1.5G) offers 29.7 mA/cm² above the band gap of 1.48 eV, of which a film 500 nm thick on a mirror, with no reflection at its front, absorbs 9.3. With only the radiative loss of a perfect absorber with that gap, a film's efficiency would be 9.9%.", "The remaining notes are on the crystal's structure and ground state.", "The crystal lies 6 meV per atom above another structure of this formula, a measured one (COD 4001294) in space group Pnma.", "At its size, the gap in r²SCAN is typically 20 to 40% too narrow, by our tests, and can be under half the real one."]}, "run_times": {"this_property": ["Our DFT code, HSE06 single point with band energies (40 atoms, 6 k-points, bands at 3 k-points): 5.8 min on 32 vCPUs (AMD EPYC).", "Our DFT code, r²SCAN single point with independent-particle optics (40 atoms, 20 k-points, 10-point k-mesh for the optics, 468 bands, k·p interpolation between the k-points): 1.7 min on 16 vCPUs (AMD EPYC).", "Our DFT code, r²SCAN single point with independent-particle optics (40 atoms, 20 k-points, 1 k-point for the optics, 194 empty bands): 39 s on 16 vCPUs (AMD EPYC).", "Together these used 3.7 vCPU-hours."]}}